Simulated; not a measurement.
{"formula": "C20H28CoNa2O26", "space_group": "P-1", "property": "electric field gradients and quadrupole couplings", "method": {"name": "r²SCAN+U+rVV10 (U = 2.3 eV on Co)", "program": "dft", "known_error": "In our tests on 74 crystals, none a known magnet or with a U, 83 quadrupole couplings lay typically 10% from the measured ones, but small ones can be far off, and in four salts with nearly degenerate d orbitals Fe's Mössbauer splittings were mostly 1.6 to 3 times too large."}, "notes": ["The gradients are for atoms at rest. Vzz is the tensor's principal value of largest size. A coupling is the size of eQVzz/h, for the isotope's tabulated quadrupole moment Q (Stone, IAEA, INDC(NDS)-0833, 2021). A site's number counts its element's sites in the structure's order.", "The gradients are those of the magnetic state, whose order, uneven filling of the orbitals or slight distortion can give a site a gradient or an asymmetry that the structure's symmetry forbids. Where it makes a site's atoms differ, the largest is given. An NQR line leaves out the hyperfine field of that order, which would split it.", "Our tests had no ²H. Where water or a CH₃, NH₃ or NH₄ group turns, a measured coupling is an average, and can be far smaller.", "The remaining notes are on the crystal's structure and ground state.", "In our tests on oxides, the gap in r²SCAN with a U missed measured ones by 0.5 eV on average, and was about as often too wide as too narrow.", "r²SCAN+U+rVV10 can choose the wrong magnetic order, or give one to a crystal that really has none.", "With a U, an order of the d orbitals can distort a crystal far more than it really does."], "caution": "Some of these results are doubtful; see the notes after them.", "structure": {"cell": {"a": 7, "b": 10.229, "c": 10.647, "alpha": 86.66, "beta": 71.75, "gamma": 78.1}, "sites": [["Na", "2i", 0.3179, 0.6727, 1], ["Co", "1a", 0, 0, 0], ["H", "2i", 0.0364, 0.1601, 0.5019], ["H", "2i", 0.0409, 0.0611, 0.7399], ["H", "2i", 0.0606, 0.2265, 0.0773], ["H", "2i", 0.1227, 0.4982, 0.7484], ["H", "2i", 0.1391, 0.2243, 0.9212], ["H", "2i", 0.2125, 0.9368, 0.7403], ["H", "2i", 0.2377, 0.3994, 0.0766], ["H", "2i", 0.2928, 0.0646, 0.2543], ["H", "2i", 0.3122, 0.3985, 0.9235], ["H", "2i", 0.3337, 0.9388, 0.0772], ["H", "2i", 0.3704, 0.5013, 0.2674], ["H", "2i", 0.4091, 0.9394, 0.9215], ["H", "2i", 0.4585, 0.9377, 0.2552], ["H", "2i", 0.4637, 0.8415, 0.504], ["C", "2i", 0.0388, 0.2784, 0.3286], ["C", "2i", 0.1089, 0.6131, 0.5781], ["C", "2i", 0.1321, 0.722, 0.3431], ["C", "2i", 0.1775, 0.4988, 0.6417], ["C", "2i", 0.1812, 0.6141, 0.4383], ["C", "2i", 0.3115, 0.3853, 0.5776], ["C", "2i", 0.3152, 0.5006, 0.3742], ["C", "2i", 0.3628, 0.2754, 0.6706], ["C", "2i", 0.3831, 0.3861, 0.4378], ["C", "2i", 0.4692, 0.7204, 0.6575], ["O", "2i", 0.0197, 0.8373, 0.3894], ["O", "2i", 0.0311, 0.2019, 0.9986], ["O", "2i", 0.093, 0.3025, 0.2082], ["O", "2i", 0.0961, 0.9977, 0.7981], ["O", "2i", 0.1035, 0.1664, 0.3752], ["O", "2i", 0.1975, 0.6999, 0.224], ["O", "2i", 0.2974, 0.2992, 0.7914], ["O", "2i", 0.3032, 0.9122, 0.9986], ["O", "2i", 0.3272, 0.4372, 0.0004], ["O", "2i", 0.4047, 0.0005, 0.1954], ["O", "2i", 0.4047, 0.8365, 0.6122], ["O", "2i", 0.4109, 0.6964, 0.7758], ["O", "2i", 0.4701, 0.1625, 0.6233]], "relaxed_in": "r²SCAN+U+rVV10 (U = 2.3 eV on Co)", "starting_structure": "a measured one from the Crystallography Open Database"}, "values": {"sites": {"Na": {"Vzz_1e21_V_per_m2": 0.97, "asymmetry": 0.35, "Vzz_axis": "at 89° to its shortest bond (to O)", "isotope": "23Na", "quadrupole_coupling_size_MHz": 2.44, "highest_NQR_line_MHz": 1.24}, "Co": {"Vzz_1e21_V_per_m2": 9.97, "asymmetry": 0.39, "isotope": "59Co", "quadrupole_coupling_size_MHz": 101, "highest_NQR_line_MHz": 21.4}, "H1": {"Vzz_1e21_V_per_m2": 0.81, "asymmetry": 0.54, "isotope": "2H", "quadrupole_coupling_size_MHz": 0.056, "highest_NQR_line_MHz": 0.05}, "H2": {"Vzz_1e21_V_per_m2": 3.56, "asymmetry": 0.14, "isotope": "2H", "quadrupole_coupling_size_MHz": 0.246, "highest_NQR_line_MHz": 0.193}, "H3": {"Vzz_1e21_V_per_m2": 3.39, "asymmetry": 0.12, "isotope": "2H", "quadrupole_coupling_size_MHz": 0.234, "highest_NQR_line_MHz": 0.183}, "H4": {"Vzz_1e21_V_per_m2": 2.83, "asymmetry": 0.02, "isotope": "2H", "quadrupole_coupling_size_MHz": 0.195, "highest_NQR_line_MHz": 0.148}, "H5": {"Vzz_1e21_V_per_m2": 3.39, "asymmetry": 0.12, "isotope": "2H", "quadrupole_coupling_size_MHz": 0.235, "highest_NQR_line_MHz": 0.183}, "H6": {"Vzz_1e21_V_per_m2": 3.56, "asymmetry": 0.14, "isotope": "2H", "quadrupole_coupling_size_MHz": 0.246, "highest_NQR_line_MHz": 0.193}, "H7": {"Vzz_1e21_V_per_m2": 3.79, "asymmetry": 0.13, "isotope": "2H", "quadrupole_coupling_size_MHz": 0.262, "highest_NQR_line_MHz": 0.205}, "H8": {"Vzz_1e21_V_per_m2": 3.35, "asymmetry": 0.12, "isotope": "2H", "quadrupole_coupling_size_MHz": 0.231, "highest_NQR_line_MHz": 0.181}, "H9": {"Vzz_1e21_V_per_m2": 3.78, "asymmetry": 0.13, "isotope": "2H", "quadrupole_coupling_size_MHz": 0.261, "highest_NQR_line_MHz": 0.204}, "H10": {"Vzz_1e21_V_per_m2": 3.01, "asymmetry": 0.12, "isotope": "2H", "quadrupole_coupling_size_MHz": 0.208, "highest_NQR_line_MHz": 0.162}, "H11": {"Vzz_1e21_V_per_m2": 2.8, "asymmetry": 0.02, "isotope": "2H", "quadrupole_coupling_size_MHz": 0.194, "highest_NQR_line_MHz": 0.146}, "H12": {"Vzz_1e21_V_per_m2": 3.02, "asymmetry": 0.12, "isotope": "2H", "quadrupole_coupling_size_MHz": 0.209, "highest_NQR_line_MHz": 0.163}, "H13": {"Vzz_1e21_V_per_m2": 3.34, "asymmetry": 0.12, "isotope": "2H", "quadrupole_coupling_size_MHz": 0.231, "highest_NQR_line_MHz": 0.18}, "H14": {"Vzz_1e21_V_per_m2": 0.82, "asymmetry": 0.53, "isotope": "2H", "quadrupole_coupling_size_MHz": 0.057, "highest_NQR_line_MHz": 0.05}, "C1": {"Vzz_1e21_V_per_m2": 3.59, "asymmetry": 0.29}, "C2": {"Vzz_1e21_V_per_m2": 2.61, "asymmetry": 0.45}, "C3": {"Vzz_1e21_V_per_m2": 3.43, "asymmetry": 0.59}, "C4": {"Vzz_1e21_V_per_m2": 3.93, "asymmetry": 0.25}, "C5": {"Vzz_1e21_V_per_m2": 2.49, "asymmetry": 0.53}, "C6": {"Vzz_1e21_V_per_m2": 2.61, "asymmetry": 0.45}, "C7": {"Vzz_1e21_V_per_m2": 3.96, "asymmetry": 0.25}, "C8": {"Vzz_1e21_V_per_m2": 3.59, "asymmetry": 0.29}, "C9": {"Vzz_1e21_V_per_m2": 2.49, "asymmetry": 0.53}, "C10": {"Vzz_1e21_V_per_m2": 3.43, "asymmetry": 0.59}, "O1": {"Vzz_1e21_V_per_m2": 11.0, "asymmetry": 0.14, "isotope": "17O", "quadrupole_coupling_size_MHz": 6.79, "highest_NQR_line_MHz": 2.03}, "O2": {"Vzz_1e21_V_per_m2": -12.2, "asymmetry": 0.84, "isotope": "17O", "quadrupole_coupling_size_MHz": 7.58, "highest_NQR_line_MHz": 2.06}, "O3": {"Vzz_1e21_V_per_m2": -14.4, "asymmetry": 0.4, "isotope": "17O", "quadrupole_coupling_size_MHz": 8.94, "highest_NQR_line_MHz": 2.6}, "O4": {"Vzz_1e21_V_per_m2": -14.6, "asymmetry": 0.6, "isotope": "17O", "quadrupole_coupling_size_MHz": 9.03, "highest_NQR_line_MHz": 2.55}, "O5": {"Vzz_1e21_V_per_m2": 10.0, "asymmetry": 0.85, "isotope": "17O", "quadrupole_coupling_size_MHz": 6.21, "highest_NQR_line_MHz": 1.68}, "O6": {"Vzz_1e21_V_per_m2": -14.9, "asymmetry": 0.16, "isotope": "17O", "quadrupole_coupling_size_MHz": 9.22, "highest_NQR_line_MHz": 2.75}, "O7": {"Vzz_1e21_V_per_m2": -14.4, "asymmetry": 0.41, "isotope": "17O", "quadrupole_coupling_size_MHz": 8.9, "highest_NQR_line_MHz": 2.59}, "O8": {"Vzz_1e21_V_per_m2": -11.1, "asymmetry": 0.85, "isotope": "17O", "quadrupole_coupling_size_MHz": 6.89, "highest_NQR_line_MHz": 1.87}, "O9": {"Vzz_1e21_V_per_m2": -13.5, "asymmetry": 0.9, "isotope": "17O", "quadrupole_coupling_size_MHz": 8.37, "highest_NQR_line_MHz": 2.25}, "O10": {"Vzz_1e21_V_per_m2": -12.1, "asymmetry": 0.81, "isotope": "17O", "quadrupole_coupling_size_MHz": 7.49, "highest_NQR_line_MHz": 2.04}, "O11": {"Vzz_1e21_V_per_m2": 11.0, "asymmetry": 0.12, "isotope": "17O", "quadrupole_coupling_size_MHz": 6.81, "highest_NQR_line_MHz": 2.04}, "O12": {"Vzz_1e21_V_per_m2": -14.9, "asymmetry": 0.16, "isotope": "17O", "quadrupole_coupling_size_MHz": 9.22, "highest_NQR_line_MHz": 2.75}, "O13": {"Vzz_1e21_V_per_m2": 10.0, "asymmetry": 0.86, "isotope": "17O", "quadrupole_coupling_size_MHz": 6.21, "highest_NQR_line_MHz": 1.68}}}, "ground_state": {"method": "r²SCAN+U+rVV10", "program": "dft", "energy_above_hull_meV_per_atom": 89, "magnetic_order": "ferromagnetic", "kind_of_order_is_decided_in_this_method": false}, "notes_on_the_results": {"notes": ["Where the asymmetry is near 1, Vzz's sign and axis say little.", "The remaining notes are on the crystal's structure and ground state.", "Its volume ends 6% smaller than in the measured structure from which it began. The calculation leaves out thermal and zero-point expansion.", "The crystal's relaxation began in space group C2/m with 77 atoms in the primitive cell, and didn't keep that symmetry.", "The magnetic order is undecided, since the lowest states are too close to rank with confidence. The spins lie 7.0 Å or more apart and hardly couple, so they would be paramagnetic at all but the lowest temperatures.", "The electrons with a U may settle in several states, and this is the lowest that a search found in this cell."]}, "run_times": {"this_property": ["r²SCAN+U+rVV10 single point with electric field gradients (77 atoms, 72 k-points, spin-polarised): 4.4 min on 16 vCPUs (AMD EPYC)."]}}